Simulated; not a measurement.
{"title": "SH* → S* + H*, at two bonded surface atoms (Al–SH and As–H) on AlAs(110)", "sort": "decomposition of an adsorbed fragment", "process": "epitaxy on AlAs from the vapour, or its doping, pretreatment or contamination", "equation": "SH* → S* + H*", "surface": "AlAs(110): unreconstructed, and the face of cleavage rather than the usual one of growth. It is clean but for the reacting site. The site is two bonded surface atoms (Al and As), of which the first bears SH and the second H. In the equation, * marks a group on the surface.", "series": [{"series": "decomposition of an adsorbed fragment, as the reaction changes (crystal: AlAs; face: (110); cover of the other sites: none; site: two bonded surface atoms; other atom's group: H)", "what_changes": "the reaction", "here": "SH* → S* + H*, at two bonded surface atoms (Al–SH and As–H)"}, {"series": "decomposition of an adsorbed fragment, as the crystal changes (reaction: SH* → S* + H*; face: (110); cover of the other sites: none; site: two bonded surface atoms; other atom's group: H)", "what_changes": "the crystal", "here": "AlAs, at two bonded surface atoms (Al–SH and As–H)"}], "method": {"slab": "The slab has 5 atomic layers, and was built at the bulk's r²SCAN+rVV10 lattice constants. Its lowest layer is held, as is the underside's ending of H. The top's reconstruction and cover were chosen, and weren't tested against others. For this record DFT relaxed all but the 24 held atoms of the slab's 75 (Al₃₀As₃₀H₁₄S), in a periodic cell of 12.02 by 11.33 Å at 90° (1.36 nm²) that is 25 Å high. Any DFT that went into making the slab beforehand, as for its lattice constants, was done in our DFT code, another plane-wave PAW code.", "dft": "Plane-wave PAW DFT in VASP 6.6.1, with a cutoff of 500 eV, a 2×2 mesh of k-points shifted from Γ by 0.5 and 0.5 of a step, Gaussian smearing of 0.02 eV and a dipole correction. The PAW datasets are VASP's Al, As_d, H_GW and S_h, whose projectors are applied in real space on slabs. Structures were converged on r²SCAN+rVV10's own forces, to 0.03 eV/Å unless a doubt says otherwise, by our optimiser, in which a learned potential only chooses the next point. Each energy is then a single point from a fresh start, with its total moment held at a whole number. Where a closed shell on a slab had orbitals that polarise easily, or a narrow gap, a start with opposed moments was tried too, and a triplet if that won, if the gap was narrow or, in r²SCAN+rVV10, if one atom had filled and empty levels close together. A molecule with a small gap was tried at other total moments. Other methods began from r²SCAN+rVV10's moments, and on a slab kept an open shell's total. The lowest state is given, and that search can miss a lower one. The values in HSE06-D3(BJ), rev-vdW-DF2 and RPBE are such single points on r²SCAN+rVV10's structures, and not those methods' own minima or saddles. RPBE has no dispersion term, so can put a state that dispersion binds, as it does a large adsorbed molecule, far too high. Short launches in RPBE start each run, seed its spins, and print the charges of r²SCAN+rVV10's orbitals, which they then hold still. Their energies and forces, of which VASP can warn, aren't used.", "search": "Paths were searched with the potential PET-MAD (PET-MAD-S 1.6, learned from r²SCAN without spin), with D3(BJ) added. From 21 choices of reacting atoms it relaxed 97 poses with the bonds half made, tried to climb from 16 of them to saddles, and drove the bonds from 10 other starts, and found 21 paths, repeats included. The choices were of these sorts: the group's H moves to a surface As atom that is bonded to its site, and its S atom bonds to a surface As atom that is bonded to its site; the group's H moves to a surface As atom that is bonded to its site, and its S atom bonds to a surface As atom that is three or more bonds from its site; the group's H moves to a surface As atom that is bonded to its site, and its S atom bonds to a surface Al atom that is two bonds from its site; the group's H moves to a surface As atom that is three or more bonds from its site, and its S atom bonds to a surface As atom that is bonded to its site; the group's H moves to a surface As atom that is three or more bonds from its site, and its S atom bonds to a surface As atom that is three or more bonds from its site; the group's H moves to a surface As atom that is three or more bonds from its site, and its S atom bonds to a surface Al atom that is two bonds from its site; the group's H moves to a surface Al atom that is two bonds from its site, and its S atom bonds to a surface As atom that is bonded to its site; the group's H moves to a surface Al atom that is two bonds from its site, and its S atom bonds to a surface As atom that is three or more bonds from its site. 3 of the lowest paths were then tried in DFT. The record gives one that runs downhill from the gas if there is one, and otherwise the lowest, preferring those without side reactions. Each saddle has a negative curvature in DFT, and was followed down on both sides. A lower path, or another reaction altogether, may exist.", "zero_point_terms": "They are harmonic, from the vibrations of 12 atoms at and around the reacting bonds, with all the others held. Each is for r²SCAN+rVV10's own states, and needn't suit a method whose value is between others. DFT's are from central differences of 0.03 Å, which soften the turning of an X–H, so that a free H₂'s or HF's reads up to about 200i cm⁻¹. "}, "known_errors": ["This sort of step missed our check against measurements. Against a barrier that we estimated from the measured lifetime of SiH₃ on Si(001) and an assumed prefactor, with zero-point terms added and the lowest of our mechanisms, r²SCAN+rVV10 was 0.34 eV too low (36% of its size). On the same structures the error was 0.34 eV (37%) in HSE06-D3(BJ), 0.53 eV (56%) in rev-vdW-DF2, 0.40 eV (43%) in RPBE. These checks, and any counts of repeated searches, are from calculations in our DFT code, another code. On our DFT code's structures for 81 cases, VASP's barriers and energies differed from that code's by a mean 0.016 eV in r²SCAN+rVV10 (1.4% of their mean size), by 0.009 eV or less in HSE06-D3(BJ) and RPBE (under 1%), and by 0.031 eV in rev-vdW-DF2 (3%). In the 38 quickest of 64 cases that were repeated whole, r²SCAN+rVV10's values differed by a median 0.013 eV (1%). But three of those searches ended with another path or site, and had values up to fourfold, or 1.5 eV, apart.", "In 94 random steps of this kind, a second search with two to four times the tries found a path more than 0.1 eV lower, or one with no barrier, in 6, where barriers averaged 1.0 eV. Six slower ones hadn't ended, and neither search can find a mechanism that wasn't among its routes.", "In our DFT code, a finer k-mesh moved barriers and reaction energies by under 0.01 eV on average (under 1%), and by 0.17 eV at most.", "Energies are electronic ones, extrapolated to no smearing, with no zero-point, thermal or entropy terms and no spin–orbit coupling. They hold for this slab and coverage, and the slab's size wasn't varied for this case."], "reacting_bonds": {"site_and_mechanism": "the group's H moves to a surface As atom that is three or more bonds from its site, and its S atom bonds to a surface Al atom that is two bonds from its site", "bonds_to_form": ["H75–As10", "S74–Al7"], "bonds_to_break": ["S74–H75"]}, "outcome": "One saddle was found on the path. After that the atoms had to be dragged into the product's bonding, and fell out of it when they were let go, so the path's end is no minimum. The path's end lies 0.25 eV above the saddle, so the whole step needs more than its barrier.", "values": [{"quantity": "barrier, for a part of the step", "definition": "The energy of the saddle less that of the surface before the step.", "eV": {"r²SCAN+rVV10": 0.51, "HSE06-D3(BJ)": 0.49, "rev-vdW-DF2": 0.44, "RPBE": 0.56}, "agreement": "The slab's 3 methods with dispersion span 0.07 eV, or 14% of r²SCAN+rVV10's value.", "zero_point_term_to_add_eV": {"r²SCAN+rVV10": 0.0}}, {"quantity": "reaction energy to the lowest product found", "definition": "The same equation's energy, to the lowest product of a separate search over sites and conformers, which a learned potential proposed and DFT relaxed. No path to that product was calculated. This case's series take this value. Its route or site, before it relaxed: the group's H moves to a surface As atom that is bonded to its site, and its S atom bonds to a surface Al atom that is two bonds from its site. In it As5 is bonded to H75, Al9, Al17 and Al8; Al7 is bonded to S74, As4, As19 and As6; S74 is bonded to Al8 and Al7; H75 is bonded to As5.", "eV": {"r²SCAN+rVV10": 0.56, "HSE06-D3(BJ)": 0.55, "rev-vdW-DF2": 0.5, "RPBE": 0.62}, "agreement": "The slab's 3 methods with dispersion agree on the sign, and span 0.06 eV, or 11% of r²SCAN+rVV10's value. RPBE, without dispersion, has the same sign as r²SCAN+rVV10."}], "notes": ["Where two minima follow each other on the path, the saddle between them wasn't located. They can differ in conformation or in bonding.", "No rate is given, since the barrier or the vibrations that were calculated don't support one.", "HSE06-D3(BJ)'s exact exchange is on VASP's coarser grid (PRECFOCK = Fast). "], "states": {"about": "All of these are r²SCAN+rVV10's, unless a key names another method. An atom's number is its place in the cell, and a bonded neighbour is any atom within about 1.3 times the sum of the covalent radii, which at a saddle can be a mere contact. Energies count from the surface before the step, with any arriving gas far away. An imaginary wavenumber is from DFT's curvature along a direction that the optimiser's model gave, so its size is roughly a lower limit. Stiff vibrations are the harmonic ones above 1300 cm⁻¹, of the atoms around the reacting bonds alone. A slab's gap and edges are those of the whole thin slab at its k-points, surface states and underside included, so they aren't the material's own. Those points omit Γ, so they can overstate even the slab's gap, and serve only to compare states. The dipole is the whole cell's, and is positive where its positive end is on top. Bader's charges are from VASP's smooth valence density, in basins that critic2 found, and in tests lay up to 0.23 e from those of our DFT code (about 6% of Si's, and 10% of H's). ", "in_order": [{"state": "the surface before the step", "is": "a minimum", "energy_eV": 0.0, "lengths_Å": {"H75–As10": 5.23, "S74–Al7": 5.04, "S74–H75": 1.34}, "stiff_vibrations_per_cm": [2193, 2652], "bonded_neighbours_Å": {"Al7": "As6 2.37, As19 2.39, As4 2.43", "As10": "Al1 2.41, Al2 2.41, Al22 2.46", "S74": "H75 1.34, Al8 2.22", "H75": "S74 1.34"}, "bader_charges_e": {"Al7": 1.89, "As10": -1.81, "S74": -0.69, "H75": -0.06}, "gap_eV": {"r²SCAN+rVV10": 1.89, "HSE06-D3(BJ)": 2.27}, "band_edges_from_the_vacuum_eV": {"r²SCAN+rVV10": {"highest_filled": -5.82, "lowest_empty": -3.93}, "HSE06-D3(BJ)": {"highest_filled": -6.04, "lowest_empty": -3.77}}, "dipole_e_Å": 0.01}, {"state": "the path's start", "is": "a minimum", "energy_eV": 0.01, "lengths_Å": {"H75–As10": 3.86, "S74–Al7": 4.9, "S74–H75": 1.35}}, {"state": "the saddle", "is": "a saddle", "energy_eV": 0.51, "lengths_Å": {"H75–As10": 2.53, "S74–Al7": 3.04, "S74–H75": 1.36}, "angles_deg": {"S74–H75–As10": 144, "H75–S74–Al7": 114}, "stiff_vibrations_per_cm": [2198, 2487], "bonded_neighbours_Å": {"Al7": "As19 2.43, As4 2.43, As6 2.46", "As10": "Al2 2.40, Al1 2.40, Al22 2.47", "S74": "H75 1.36, Al8 2.33", "H75": "S74 1.36"}, "bader_charges_e": {"Al7": 1.9, "As10": -1.84, "S74": -0.77, "H75": 0.01}, "gap_eV": {"r²SCAN+rVV10": 1.89, "HSE06-D3(BJ)": 2.25}, "dipole_e_Å": 0.04}, {"state": "intermediate 1", "is": "a minimum", "energy_eV": 0.43, "lengths_Å": {"H75–As10": 2.34, "S74–Al7": 2.49, "S74–H75": 1.37}}, {"state": "the path's end", "is": "no minimum, but the point to which the atoms were dragged", "energy_eV": 0.76, "lengths_Å": {"H75–As10": 1.72, "S74–Al7": 2.38, "S74–H75": 1.78}}]}, "structures": {"about": "Positions in Å of the reacting groups and the atoms that hold them, with the vacuum along +z. The slab is periodic in its plane, so two bonded atoms may be printed a cell apart. The minima and saddles are r²SCAN+rVV10's.", "the path's start": "Al1 0.01 10.83 14.82; Al2 4.00 10.83 14.84; As4 2.04 4.26 15.16; As6 -2.03 3.98 15.54; Al7 -0.16 5.26 14.84; Al8 4.19 5.59 15.38; As10 2.00 9.68 15.52; As19 0.00 7.06 13.27; Al22 2.05 8.44 13.40; S74 3.84 6.70 17.27; H75 4.84 7.57 17.04", "the saddle": "Al1 -0.04 10.85 14.81; Al2 4.04 10.86 14.80; As4 2.02 3.91 14.92; As6 -1.95 4.10 15.59; Al7 0.08 5.37 15.08; Al8 3.87 5.52 15.27; As10 2.00 9.79 15.47; As19 0.04 7.04 13.32; Al22 2.03 8.49 13.36; S74 2.36 6.36 16.83; H75 2.53 7.70 16.79"}, "run_times": ["relaxations with the learned potential PET-MAD and D3(BJ) (75 atoms): 42 s on 8 vCPUs (AMD EPYC).", "search for the step's paths with the learned potential PET-MAD and D3(BJ) (75 atoms): 707 s on 16 vCPUs (Intel Xeon).", "r²SCAN+rVV10 relaxation in VASP, with the learned potential PET-MAD choosing the steps, 4 runs (75 atoms): 364 to 1,069 s each on 32 vCPUs (AMD EPYC, Intel Xeon).", "r²SCAN+rVV10 single point in VASP, after a rough start in RPBE, 8 runs (75 atoms): 952 to 1,638 s each on 32 vCPUs (AMD EPYC, Intel Xeon).", "r²SCAN+rVV10 search for saddles and their ends in VASP, with the learned potential PET-MAD choosing the steps (75 atoms): 33,381 s on 32 vCPUs (Intel Xeon).", "rev-vdW-DF2 single point in VASP, after a rough start in RPBE, 3 runs (75 atoms): 383 to 552 s each on 32 vCPUs (AMD EPYC, Intel Xeon).", "RPBE single point in VASP, after a rough start in RPBE, 3 runs (75 atoms): 387 to 447 s each on 32 vCPUs (AMD EPYC, Intel Xeon).", "HSE06-D3(BJ) single point in VASP, after a rough start in RPBE, 3 runs (75 atoms): 2,091 to 2,341 s each on 32 vCPUs (AMD EPYC, Intel Xeon).", "r²SCAN+rVV10 force constants by finite differences in VASP, 2 runs (75 atoms): 9,259 to 9,743 s each on 32 vCPUs (Intel Xeon).", "search for the lowest product with the learned potential PET-MAD and D3(BJ) (75 atoms): 170 s on 16 vCPUs (AMD EPYC)."]}